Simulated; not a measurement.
{"film": "amorphous Ga₂O₃", "defect": "one H in an oxygen vacancy", "series": "Single H atoms in oxygen vacancies in amorphous Ga₂O₃, from site to site", "method": "Plane-wave PAW DFT in our DFT code, at the one k-point (¼, ¼, ¼) and at the film's own fixed lattice. r²SCAN found the structures, with the middle of a smooth cutoff at 330 eV in the searches and then at 540 eV. HSE06, DD-PBE0 and HISS are single points at those structures, at 510 eV. DD-PBE0 has 1/ε∞ = 0.307 of exact exchange, by the film's calculated ε∞, and HISS is a double range-separated hybrid. An even number of electrons was relaxed without spin, and then tested for a lower magnetic state in r²SCAN, but in the hybrids only at saddles with a narrow gap. \"HSE06, relaxed\" is no single point, but has each structure converged again in HSE06. At each charge DFT relaxed starting structures about the site, and for a full shell that stayed there a learned potential proposed more. The lowest form at the site was taken, which needn't be the lowest in the cell. Where hops were searched, it then settled, step by step, into any lower minimum that it reaches with its electrons kept, either over less than 0.2 eV or, if that minimum is no hop away, by a way no higher than its lowest hop. Values are for the settled form unless they say otherwise. Only forms with the H on metal were searched, and a hydroxyl beside trapped electrons may lie lower. Further electrons count as the defect's if a metal within 4.2 Å of the H has a good share of them, so their trap may be a new bond beside it. Some starts at −1 moved metals or an O by 1 to 3 Å to make room for one, and how fast such a form arises is unknown. The learned potential followed up only the first round of those starts, and only where that gave a new or lower form. A formation energy has the Fermi level at the conduction edge, counts O from ½O₂ and H from ½H₂ at rest, and has Kumagai and Oba's correction for a charge's images. A level (q/q′) is the Fermi level at which those charges tie. Levels are counted from the same method's conduction edge in the perfect cell, with its atoms at rest, so a negative one is in the gap and a positive one in the band. That edge is at Γ, from a 2×2×2 mesh. Electrons that spread over more than a quarter of the atoms are the band's, and give no value. Atoms' shares and charges, lengths and harmonic wavenumbers are r²SCAN's. A free energy adds the ideal gas and three modes for each atom that comes or goes, and no other change in the film's vibrations or edges. To see whether the glass itself had relaxed, each full shell's form was undone, with any missing O put back in the best of up to 25 holes. A form one hop away wasn't, and may include such a gain. It's the end of one of the lowest few hops, and others may end lower. In, Ga and Zn count as bonded to O within 2.65, 2.35 and 2.5 Å, and to H within 2.45, 2.2 and 2.25. A bond to O is broken or made if it passes that by 0.15 Å on both sides. Coordinates are in Å from the O, the vacant site, the H or the middle of two H.", "film's_making": "The film is modelled by 8 cubic, periodic and stoichiometric cells of 180 atoms, with no surface and no hydrogen of their own. A learned potential cooled each from a melt, at 10 K/ps from 1,900 to 700 K, at no pressure. r²SCAN relaxed the cells to zero pressure, though a cube keeps a shear stress of about 1 GPa, and aged them: it put a vacancy (neutral, and +2) or a proton at each O, or a hydride beside each metal atom, relaxed, undid that and relaxed again, and kept any form that was over 0.04 eV lower with no O–O or metal–metal bond. A wider search can still find lower ones. A sputtered or ALD film isn't made so, and its structure may differ.", "known_errors": "At 34 sites r²SCAN's search was repeated with twice the effort and another seed. Of their 60 forms, 49 kept their energy within 0.05 eV. Seven came out lower, by up to 0.4 eV (about 30% of r²SCAN's gap), and four higher, by up to 0.75. Forms in five compositions were relaxed again in cells eight times as large, in r²SCAN at the lower cutoff and with no new search. Some bare vacancies then gave their electrons to the band, and fell by 0.4 to 1.5 eV (30% of r²SCAN's gap or more), so the small cell can hold forms that a film wouldn't. They were all three neutral ones whose filled level lay within 0.3 eV of the conduction edge, three of 13 from there to 0.7, and seven of nine at +1 within 0.6, but none of 13 deeper forms. With electrons kept at the defect, 39 levels moved by 0.05 eV (root mean square; 4% of that gap), and 81 formation energies by 0.06, but 20 others, in which more than five atoms move over 0.5 Å, by 0.18 (15%). At the same structures, 16 r²SCAN levels differed in VASP by 0.04 eV, and 40 formation energies by 0.07 (root mean squares; 3 and 5% of the gap). From each method's conduction edge, 29 levels lay on average 0.57 eV higher in r²SCAN than in the RPA with G₀W₀'s edge, and 0.40 higher in HSE06 (19 and 14% of G₀W₀'s gap). DD-PBE0's and HISS's differed from the RPA's by 2 and 5% of it (root mean squares), though their gaps are 17% wider. Those tests were made before starts that rearrange the film were added at −1. With about twice the starts, that form's energy then stayed within 0.05 eV at 11 of 16 sites, fell at two, by up to 0.7 eV (about half of r²SCAN's gap), and rose at three, by up to 0.5. In cells eight times as large, 20 forms with two electrons trapped beside one H were relaxed again too. Five of the nine whose filled level lay over r²SCAN's conduction edge or within 0.3 eV of it gave them to the band, but none of 11 deeper ones. With their electrons kept, their levels moved by 0.05 eV (root mean square; 3% of r²SCAN's gap). ", "lab_check": "We found no measured thermodynamic level or formation energy of this defect in an amorphous film, so those and their trends with composition are unchecked. In crystalline ZnO, r²SCAN makes H on an O site a shallow donor, as is observed. Five of hydrogen's harmonic wavenumbers in crystalline ZnO and In₂O₃ were 5.3% from measured ones in r²SCAN (root mean square, with the stretches' anharmonicity taken out), which just misses our bar of 5%. This defect's two were 8% low and 5% high. HSE06's gap of amorphous InGaZnO₄ is 21% under measured ones, and DD-PBE0's and HISS's are 8 to 9% over.", "cell": {"atoms": "Ga72 O108", "side_Å": 12.91, "film's_density_g/cm³": 5.26}, "site": "cell 6, site 144 (Ga3), an O that was chosen at random, apart from its cell's others", "that_O_in_the_perfect_film": {"its_metals_(and_how_many_O_each_has)": "Ga at 1.83 Å (4 O), Ga at 1.91 Å (5 O), Ga at 2.16 Å (5 O)", "Bader_charge_e": -1.31, "electron's_potential_energy_over_the_mean_at_O_eV": 0.15, "atoms_within_3.5_Å_xyz": "O 0.00 0.00 0.00; Ga 0.26 -0.61 1.71; Ga -0.88 1.69 -0.06; Ga 1.44 0.90 -1.33; O 0.98 2.29 -0.12; Ga -0.07 -1.86 -1.91; O 0.69 -0.32 -2.56; O 0.69 -2.65 -0.44; O -0.85 0.52 2.77; O -2.73 1.04 -0.45; O -0.99 2.07 -1.91; O -0.35 -2.28 1.97; O 1.97 -0.21 2.39; O 3.15 0.25 -0.84; O -1.91 -1.93 -1.92"}, "cell's_gap_eV": {"r²SCAN": 2.29, "HSE06": 3.44, "DD-PBE0": 4.73, "HISS": 4.48, "HSE06, relaxed": 3.45}, "calculated_static_permittivity_in_the_correction": 11.1, "charges": [{"charge": "+1", "starting_structures": "24", "hydrogen_is": "H on metal", "hydrogen": [{"nearest_O_Å": 2.375, "its_metals": "Ga at 1.62 Å (3 O), Ga at 1.92 Å (4 O)", "Bader_charge_e": -0.46}], "from_the_chosen_site_Å": 0.48, "film's_change": {"furthest_move": "O by 0.39 Å"}, "atoms_within_3.5_Å_xyz": "H 0.00 0.00 0.00; Ga 0.50 -0.56 1.44; Ga -0.58 1.77 -0.45; O 1.33 1.93 -0.41; O -0.55 0.56 2.52; O -2.31 0.99 -0.85; O -0.06 -2.25 1.61; O 0.98 -2.56 -0.81; Ga 1.95 0.95 -1.90; O 0.90 -0.27 -2.84; O 2.25 -0.20 2.02; Ga 0.25 -1.94 -2.38; O -0.63 2.18 -2.27; O -1.13 2.98 0.90; O -1.59 -1.93 -2.30", "H's_wavenumbers_cm⁻¹": [1666, 912, 713], "formation_energy_eV": {"r²SCAN": 3.95, "HSE06": 4.1, "DD-PBE0": 4.72, "HISS": 4.81, "HSE06, relaxed": 4.14}, "of_which_the_images'_correction_in_r²SCAN_eV": 0.13, "a_lower_form_one_hop_away": {"hop": "from H on metal to a hydroxyl", "barrier_in_r²SCAN_eV": 1.63, "formation_energy_eV": {"r²SCAN": 3.77, "HSE06": 3.75, "DD-PBE0": 4.32, "HISS": 4.35, "HSE06, relaxed": 3.82}}, "to_add_for_a_free_energy_eV": {"note": "Those two gases can't be in equilibrium together. In H₂, water sets a far lower potential for O, which wasn't calculated."}}, {"charge": "0", "starting_structures": "11, of which 4 gave electrons to the conduction band and 2 trapped their charge elsewhere in the film", "hydrogen_is": "H on metal", "hydrogen": [{"nearest_O_Å": 2.413, "its_metals": "Ga at 1.56 Å (3 O)", "Bader_charge_e": -0.42}], "trapped_electrons": {"of_the_highest_filled_level": "Ga with 3 O has 42% (and gains 0.59 e)"}, "from_the_chosen_site_Å": 0.41, "film's_change": {"furthest_move": "Ga by 1.41 Å", "move_over_0.5_Å": "1 Ga", "bonds_broken": "2 Ga–O", "bonds_made": "1 Ga–O"}, "trapped_electrons'_Kohn–Sham_level_eV": {"r²SCAN": -0.72, "HSE06": -1.32, "DD-PBE0": -2.45, "HISS": -1.93, "HSE06, relaxed": -1.36}, "formation_energy_eV": {"r²SCAN": 5.06, "HSE06": 5.04, "DD-PBE0": 5.12, "HISS": 5.41, "HSE06, relaxed": 5.06}}, {"charge": "−1", "starting_structures": "60, of which 17 gave electrons to the conduction band, 2 trapped their charge elsewhere in the film and 5 went to another place or bonding", "hydrogen_is": "H on metal", "hydrogen": [{"nearest_O_Å": 2.228, "its_metals": "Ga at 1.58 Å (2 O), Ga at 1.90 Å (4 O)", "Bader_charge_e": -0.46}], "trapped_electrons": {"of_the_highest_filled_level": "Ga with 2 O has 18% (and gains 0.81 e), Ga with 3 O has 17% (and gains 0.63 e)", "closest_of_those_metals": "Ga–Ga at 2.40 Å, against 3.59 in the perfect film"}, "from_the_chosen_site_Å": 0.83, "film's_change": {"furthest_move": "O by 2.61 Å", "move_over_0.5_Å": "4 O and 3 Ga", "bonds_broken": "8 Ga–O", "bonds_made": "6 Ga–O"}, "atoms_within_3.5_Å_xyz": "H 0.00 0.00 0.00; Ga -1.13 1.03 -0.40; Ga 1.11 -0.73 1.35; O 2.17 -0.48 -0.13; O -0.04 0.34 2.47; O -0.60 1.64 -2.10; O 1.66 2.21 -0.75; O -0.92 2.60 0.81; O 0.41 -2.39 1.59; Ga 2.35 0.56 -1.67; Ga -3.13 -0.26 -0.11; O 1.32 -0.53 -2.85; Ga 0.66 -2.18 -2.41; O 1.32 -2.93 -0.89; Ga -0.78 2.02 2.59; O -1.19 -2.17 -2.35", "H's_wavenumbers_cm⁻¹": [1929, 799, 594], "trapped_electrons'_Kohn–Sham_level_eV": {"r²SCAN": -1.33, "HSE06": -2.14, "DD-PBE0": -3.31, "HISS": -2.87, "HSE06, relaxed": -2.14}, "formation_energy_eV": {"r²SCAN": 4.31, "HSE06": 3.87, "DD-PBE0": 3.36, "HISS": 3.59, "HSE06, relaxed": 3.86}, "of_which_the_images'_correction_in_r²SCAN_eV": 0.15, "to_add_for_a_free_energy_eV": {"note": "Those two gases can't be in equilibrium together. In H₂, water sets a far lower potential for O, which wasn't calculated."}}], "level_(+1/−1)_from_the_conduction_edge_eV": {"r²SCAN": 0.18, "HSE06": -0.11, "DD-PBE0": -0.68, "HISS": -0.61, "HSE06, relaxed": -0.14}, "that_level_with_the_lower_forms_one_hop_away_eV": {"r²SCAN": 0.27, "HSE06": 0.06, "DD-PBE0": -0.48, "HISS": -0.38, "HSE06, relaxed": 0.02}, "stable_charge_at_the_conduction_edge,_before_any_hop": {"r²SCAN": "+1", "HSE06": "−1", "DD-PBE0": "−1", "HISS": "−1", "HSE06, relaxed": "−1"}, "those_methods_agree_on_it": false, "notes": ["At charge −1, the film doesn't go back once the defect is undone, but in r²SCAN stays 0.24 eV over where it began.", "In HSE06 and relaxed HSE06, the other charge is the stable one after that hop."], "note_on_the_runs": "A run of rough relaxations has up to four, with the time of all and the steps of the longest.", "run_times": ["rough r²SCAN relaxations of a search, in our DFT code, 13 runs (180 atoms): 59 to 631 s each on 8 vCPUs (AMD EPYC, Intel Xeon).", "relaxations with a learned potential, and not DFT, 2 runs (180 atoms): 6 to 8 s each on one shared H100.", "rough r²SCAN relaxations of a search, in our DFT code, 31 runs (180 atoms): 154 to 2,120 s each on 4 vCPUs (AMD EPYC, Intel Xeon).", "r²SCAN relaxation and single point, in our DFT code, 5 runs (180 atoms): 162 to 994 s each on 8 vCPUs (AMD EPYC, Intel Xeon).", "single points in HSE06, DD-PBE0, HISS, with the search for lower states, in our DFT code, 2 runs (180 atoms): 37 to 54 s each on one H200.", "HSE06 relaxation and single point, in our DFT code, 2 runs (180 atoms): 24 to 27 s each on one H200.", "r²SCAN force constants by finite differences, in our DFT code, 3 runs (180 atoms): 310 to 588 s each on 8 vCPUs (AMD EPYC, Intel Xeon).", "single points in HSE06, DD-PBE0, HISS, with the search for lower states, in our DFT code, 2 runs (180 atoms): 40 to 124 s each on one H100.", "HSE06 relaxation and single point, in our DFT code, 2 runs (180 atoms): 45 to 53 s each on one H100.", "the molecule O₂ in each method, in our DFT code (2 atoms): 46 s on one H200.", "the molecule H₂ in each method, in our DFT code (2 atoms): 47 s on one H200.", "single points in r²SCAN, HSE06, DD-PBE0, HISS, with the search for lower states, in our DFT code (180 atoms): 147 s on one H200.", "single points in HSE06, with the search for lower states, in our DFT code (180 atoms): 38 s on one H200."]}